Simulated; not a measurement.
{"formula": "TiPdPt4", "space_group": "Cmmm", "property": "Bader charges", "method": {"name": "r²SCAN, with Bader's analysis of the density", "program": "our DFT code", "known_error": "In our tests on over 100 crystals, our DFT code's and VASP's mean charges of an element differed by 0.01 e in the median, and by about 0.3 e at most, in perchlorates, where our DFT code's match a calculation with all the electrons."}, "notes": ["A Bader charge is not an oxidation state: in a salt it's usually smaller, and in an alloy it also counts how the atoms share the space.", "Our own script averages the atoms' charges, and gives any maximum of the density on a bond between two like atoms of a non-metal or metalloid to those atoms.", "Electrons between the atoms, as in an electride, count as an atom's unless the density has a maximum there.", "The values leave out spin–orbit coupling."], "values": {"mean_charges_e": {"Ti": 1.7, "Pd": -0.18, "Pt": -0.38}, "mean_basin_volumes_Å3": {"Ti": 8.8, "Pd": 14.5, "Pt": 16.8}}, "structure": {"cell": {"a": 3.875, "b": 11.804, "c": 3.953}, "sites": [["Ti", "2a", 0, 0, 0], ["Pd", "2c", 0.5, 0, 0.5], ["Pt", "4i", 0, 0.3415, 0], ["Pt", "4j", 0, 0.1645, 0.5]], "relaxed_in": "r²SCAN", "starting_structure": "a calculated one from the Alexandria database"}, "ground_state": {"method": "r²SCAN", "program": "our DFT code", "energy_above_hull_meV_per_atom": 26, "magnetic_order": "none"}, "run_times": {"this_property": ["Our DFT code, r²SCAN single point with Bader charges (6 atoms, 972 k-points): 23 s on 4 vCPUs (AMD EPYC)."]}}